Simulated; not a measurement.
{"formula": "K2Y4Cu4Se9", "space_group": "C2/m", "property": "lattice thermal conductivity", "of": {"temperature_K": 300}, "method": {"name": "the phonons' Boltzmann equation with three-phonon, four-phonon and isotope scattering, and wave-like tunnelling between branches, on forces from r²SCAN", "program": "The DFT code, phono3py 4.13 and FourPhonon 1.3, with our own scripts for the force constants", "known_error": "In our test of r²SCAN near 300 K on 7 crystals with such strongly damped phonons, it was typically a factor of 1.4 from the measured value, and mostly too low."}, "notes": ["The crystal is taken as perfectly ordered, and any mixing of its elements on one kind of site, as in a solid solution, would usually lower the conductivity, and greatly if their masses differ widely.", "The conductivity is a mean over directions, for the perfect lattice as it is at 0 K, whether or not that survives to this temperature.", "The force constants were fitted to the forces in 74 randomly displaced supercells, with Born charges found by perturbation theory with r²SCAN.", "The strongest bonds set the cubic forces' share, which says little of a loosely held atom.", "The carriers' medians are weighted by the heat that each mode carries, and that of the free path needn't be the product of the other two. These medians follow whichever modes still carry the heat, so more scattering can raise them.", "The carriers' speed along a direction is only its part that way, and the figures that name no direction are of the mean.", "Branches are counted from the lowest at each wavevector.", "The phonons' mesh has 390 wavevectors, and a listed mode's share of the heat is that of all its equivalent wavevectors together. The modes nearest Γ also stand for the longer waves that the mesh misses, so their shares, and those of the lowest frequencies, depend on the mesh.", "Tunnelling between branches is in the conductivity, and is left out of the shares of the heat and of the medians.", "An element's sites are numbered in the order in which the structure lists them.", "Wavevectors q are in the reciprocal axes of the conventional cell.", "The remaining notes are on the crystal's structure and ground state.", "r²SCAN puts Cu's and Ag's filled d levels too high, so such a compound's gap is typically 0.6 to 1.1 eV too narrow, and can close."], "caution": "Some of these results are doubtful; see the notes after them.", "values": {"conductivity_W_per_m_K": 1.4, "conductivity_by_axis_W_per_m_K": {"a": 1.1, "b": 2.0, "c": 0.99}, "isotopically_pure_conductivity_W_per_m_K": 1.4, "conductivity_in_100_nm_grains_W_per_m_K": 1.1, "conductivity_by_axis_within_one_100_nm_grain_W_per_m_K": {"a": 0.83, "b": 1.6, "c": 0.79}, "frequency_below_which_heat_is_carried_in_100_nm_grains_cm-1": {"50%": 42, "90%": 117}, "percent_of_heat_by_the_lowest_three_branches_in_100_nm_grains": 58, "lattice_thermal_diffusivity_mm2_per_s": 0.82, "isochoric_heat_capacity_MJ_per_m3_K": 1.67, "heat_carriers": {"median_free_path_nm": 23, "median_speed_km_per_s": 2.0, "median_lifetime_ps": 11, "percent_of_heat_capacity_that_carries_half_the_heat": 0.62}, "heat_carriers_along_the_best_direction": {"median_speed_km_per_s": 1.6, "median_lifetime_ps": 8.7, "percent_of_heat_capacity_that_carries_half_the_heat": 0.62}, "heat_carriers_along_the_worst_direction": {"median_speed_km_per_s": 1.4, "median_lifetime_ps": 16, "percent_of_heat_capacity_that_carries_half_the_heat": 0.21}, "frequency_below_which_heat_is_carried_cm-1": {"50%": 35, "90%": 103}, "percent_of_heat_by_frequency_cm-1": {"0 to 20": 17, "20 to 40": 42, "40 to 60": 20, "60 to 80": 7, "80 to 100": 3, "100 to 120": 3, "120 to 140": 2, "over 140": 5}, "percent_of_heat_by_branch": {"1": 24, "2": 25, "3": 18, "4": 7, "5": 4, "6": 3, "7 to 57": 19}, "modes_that_carry_the_most_heat": [{"branch": 3, "at": "q = (0, 1/13, 0)", "equivalent_wavevectors": 2, "frequency_cm-1": 28, "speed_km_per_s": 4.4, "lifetime_ps": 26, "percent_of_heat": 4.2}, {"branch": 3, "at": "q = (1/5, 0, 0)", "equivalent_wavevectors": 2, "frequency_cm-1": 20, "speed_km_per_s": 4.0, "lifetime_ps": 36, "percent_of_heat": 3.4}, {"branch": 2, "at": "q = (1/5, 1/13, 0)", "equivalent_wavevectors": 4, "frequency_cm-1": 19, "speed_km_per_s": 2.3, "lifetime_ps": 42, "percent_of_heat": 3.0}, {"branch": 1, "at": "q = (0, 1/13, 0)", "equivalent_wavevectors": 2, "frequency_cm-1": 14, "speed_km_per_s": 2.2, "lifetime_ps": 60, "percent_of_heat": 2.4}, {"branch": 3, "at": "q = (1/5, 1/13, 0)", "equivalent_wavevectors": 4, "frequency_cm-1": 34, "speed_km_per_s": 4.0, "lifetime_ps": 11, "percent_of_heat": 2.3}, {"branch": 1, "at": "q = (1/5, 1/13, 0)", "equivalent_wavevectors": 4, "frequency_cm-1": 17, "speed_km_per_s": 2.1, "lifetime_ps": 34, "percent_of_heat": 2.1}, {"branch": 3, "at": "q = (1/5, 0, −1/3)", "equivalent_wavevectors": 2, "frequency_cm-1": 28, "speed_km_per_s": 3.6, "lifetime_ps": 17, "percent_of_heat": 1.9}, {"branch": 2, "at": "q = (0, 1/13, 1/3)", "equivalent_wavevectors": 4, "frequency_cm-1": 26, "speed_km_per_s": 2.5, "lifetime_ps": 21, "percent_of_heat": 1.7}], "heat_capacity_weighted_anharmonic_linewidth_percent_of_frequency": 4.1, "cubic_forces_at_classical_thermal_displacements_percent_of_harmonic": 22, "four_phonon_percent_of_heat_carrying_phonons_scattering": 12, "tunnelling_percent_of_conductivity": 18}, "structure": {"cell": {"a": 14.247, "b": 4.1, "c": 16.479, "beta": 109.28}, "sites": [["K", "4i", 0.0321, 0, 0.7679], ["Y", "4i", 0.2333, 0, 0.6041], ["Y", "4i", 0.3449, 0, 0.9445], ["Cu", "4i", 0.2405, 0, 0.2285], ["Cu", "4i", 0.4274, 0, 0.5295], ["Se", "2a", 0, 0, 0], ["Se", "4i", 0.1348, 0, 0.4238], ["Se", "4i", 0.3018, 0, 0.105], ["Se", "4i", 0.3548, 0, 0.7777], ["Se", "4i", 0.392, 0, 0.3704]], "relaxed_in": "r²SCAN", "starting_structure": "a calculated one from the Materials Project"}, "ground_state": {"method": "r²SCAN", "program": "dft", "energy_above_hull_meV_per_atom": 6, "magnetic_order": "none"}, "notes_on_the_results": {"notes": ["The conductivity would be 13% higher without four-phonon scattering, and unchanged in the relaxation-time approximation.", "Our own correction for the longest sound waves, which phono3py's mesh samples poorly, gives 12% of the conductivity.", "The grains' walls are taken to scatter every phonon. The conductivity in grains includes 0.25 W/(m K) of tunnelling, which was calculated again with the walls' scattering added to the modes' widths. The values by axis within one grain include tunnelling.", "Tunnelling isn't calculated again for the mean values without four-phonon scattering and with one isotope of each element, but is held at 0.25 W/(m K).", "By the fitted force constants, the lowest optical mode at Γ is 36 cm⁻¹, moving the atoms mostly along a, with 55% of its kinetic energy on Se (19% on Se1 and 15% on Se3), 29% on Y (19% on Y2) and 14% on Cu (13% on Cu2); and the lowest mode of the waves that double the cell, at q = (0, 0, 1/2), is 22 cm⁻¹, moving the atoms mostly along b, with 49% of its kinetic energy on Se (21% on Se2 and 20% on Se5), 25% on Cu (18% on Cu2) and 23% on Y (23% on Y1). Under 40 cm⁻¹ the fit can be off by tens of cm⁻¹, and can hide a weak instability. A mode can be low because its atoms are heavy, so these shares needn't show which atom is held most loosely.", "At 300 K its phonons are strongly damped. Heat then also shifts their frequencies, which is left out, and can change the value by a third or more.", "A separate calculation of its harmonic spectrum, by frozen waves, found no imaginary mode at its own wavevectors."]}, "run_times": {"this_property": ["Drawing of randomly displaced supercells: 1 s on 4 vCPUs (AMD EPYC).", "r²SCAN single point, 78 runs: from 11 s (57 atoms, 4 k-points) to 2.5 min (95 atoms, 12 k-points) on 16 vCPUs, summing to 48 min.", "r²SCAN DFPT permittivity and Born charges with their ground state (19 atoms, 60 k-points, 180-point k-mesh for the density and further k-points of its own for the field's response): 3.4 min on 16 vCPUs (AMD EPYC).", "phono3py and FourPhonon, phonon Boltzmann transport with three-phonon scattering and randomly sampled four-phonon processes, after a fit of force constants to given forces (19 atoms, 390 three-phonon q-points): 5.3 min on 16 vCPUs (AMD EPYC).", "Together these used 15 vCPU-hours."]}}